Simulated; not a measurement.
{"material": "amorphous Ga₂O₃ on monolayer MoS₂", "family": "amorphous insulators on monolayer channels", "design": {"channel": "MoS2", "host": "Ga", "guest": null, "share": 0.1, "nitrogen": 0}, "what": "one periodic stack of amorphous Ga₂O₃ and monolayer MoS₂, with two interfaces", "formula": "Ga54Mo12H8O85S24", "method": "A stack is periodic, with one perfect trigonal prismatic sheet of 12 formula units between the two faces of a film of the insulator. The film was melted and quenched alone by the learned potential PET-MAD, with every mass set to 25 u, and four hydrogens on each face, which extra anions balance (two H₂O in an oxide). Restraints kept it within 21 Å, the anions apart, and each hydrogen on an anion near its face. That potential, with D3's dispersion, laid the sheet on the film and set the stack's height. Then r²SCAN+rVV10 relaxed its atoms for up to about eight steps at Γ, and r²SCAN at one other k-point lined up the sheet and the film's middle by the potentials at their atoms. The insulator's edges are medians over 6 cells of the glass alone, which PET-MAD quenched and r²SCAN relaxed. They are from PBE0 with 1/ε∞ of exact exchange, in one snapshot of PET-MAD's zero-point and 300 K vibrations. The sheet is cut from the 2H crystal, as r²SCAN+rVV10 relaxes that. Its edges are the free sheet's in HSE06, each moved as spin–orbit coupling moves r²SCAN's. The code is our DFT code, but for the crystal, the spin–orbit shifts and the glass's ε∞, which are VASP's.", "check_against_measurements": {"summary": "This method failed its check, against 20 barriers for holes by photoemission on MoS₂ and WS₂ of one or more layers. A change of insulator was 1.31 eV off (root mean square), where 0.5 was allowed and predicting no change gives 1.28. The values were 1.0 eV off, and the worst, one each of TiO₂ and ZnO, 2.5 eV. Three changes of channel on silica were 0.95 eV off, against 0.57. Six conduction edges by internal photoemission were from 0.4 eV too low to 1.4 eV too high. These figures are from before hydrogen was tethered to the anions in the melt. The channel's gap, which the barrier for electrons subtracts, is unchecked, as are the density, the permittivity and the bonds.", "properties": {}}, "caveats": ["The barriers rest on the dipoles of the film's faces, which the potential and the assumed amount of hydrogen set, and the standard errors leave that out. The potential feels no long-range field, and nothing keeps a film unpolarised. So a stack's barriers are for the film's middle, between faces whose own can differ by 2 eV. An insulator that is grown on a sheet may meet it quite differently, and its screening of the sheet's gap isn't included.", "A stack has a gap if r²SCAN gives it over 0.3 eV at its one k-point. The others are averaged in, and the mean is unsound if they are the majority.", "By our own rule, a cell is partly crystallised if its cations' strongest Bragg peak is over half a perfect crystal's. Glassy ones have 0.15 to 0.4 of it, and some lie between.", "The hybrid's gaps of these glasses can miss those of real films by about 2 eV either way. Silica's is 9.9 eV against a measured 8.9 (Afanas'ev and Stesmans, 2000).", "The quick quench leaves defects in some films, such as molecules of water, or silicon with under four anions."], "this_stack": {"electron_barrier_ev": 0.301, "hole_barrier_ev": 2.297, "r2scan_gap_at_one_k_point_ev": 1.591}, "mean_of_all_stacks": {"electron_barrier_ev": 0.221, "hole_barrier_ev": 2.376, "percent_with_a_gap": 100.0}, "partly_crystallised": false, "strongest_bragg_peak_of_the_cations": 0.229, "closest_pair_across_without_hydrogen": {"atoms": "S–O", "angstrom": 2.85}, "hydrogens_on_no_anion": 0, "oxygens_with_two_or_more_hydrogens": 0, "quench_ps": 15.0, "structure_from_learned_potential": {"lattice_angstrom": [[11.0, 0.0, 0.0], [-5.5, 9.526, 0.0], [0.0, 0.0, 26.169]], "sites_fractional": [["Mo", 0.1683, 0.7088, 0.0606], ["S", 0.8347, 0.3754, 0.0007], ["S", 0.8366, 0.3771, 0.1196], ["Mo", 0.3356, 0.044, 0.0606], ["S", 0.0022, 0.7086, 0.0005], ["S", 0.0003, 0.708, 0.1189], ["Mo", 0.1705, 0.2116, 0.058], ["S", 0.8344, 0.8751, 0.0004], ["S", 0.8357, 0.8765, 0.1194], ["Mo", 0.3361, 0.5433, 0.06], ["S", 0.0006, 0.2094, 0.9997], ["S", 0.0044, 0.2099, 0.1178], ["Mo", 0.5023, 0.8762, 0.0608], ["S", 0.1698, 0.5441, 0.0007], ["S", 0.1692, 0.5425, 0.1196], ["Mo", 0.503, 0.3771, 0.06], ["S", 0.1697, 0.0421, 0.9998], ["S", 0.1687, 0.0475, 0.1175], ["Mo", 0.6688, 0.7091, 0.0602], ["S", 0.3388, 0.3791, 0.9998], ["S", 0.3354, 0.3761, 0.1187], ["Mo", 0.8346, 0.042, 0.0597], ["S", 0.5027, 0.7103, 0.0011], ["S", 0.5021, 0.709, 0.1198], ["Mo", 0.6692, 0.2095, 0.0607], ["S", 0.3349, 0.8771, 0.002], ["S", 0.335, 0.8765, 0.1201], ["Mo", 0.8345, 0.5419, 0.0598], ["S", 0.5029, 0.2097, 0.0011], ["S", 0.5023, 0.2106, 0.12], ["Mo", 0.0016, 0.876, 0.0596], ["S", 0.669, 0.5433, 0.0006], ["S", 0.669, 0.543, 0.1194], ["Mo", 0.0025, 0.3769, 0.0597], ["S", 0.6674, 0.0429, 0.0011], ["S", 0.6696, 0.0429, 0.1201], ["O", 0.0048, 0.5504, 0.6864], ["O", 0.4716, 0.6571, 0.5192], ["Ga", 0.1208, 0.8361, 0.7631], ["Ga", 0.6104, 0.8921, 0.6575], ["O", 0.4522, 0.0793, 0.7594], ["Ga", 0.0949, 0.5328, 0.4082], ["O", 0.1675, 0.39, 0.2615], ["Ga", 0.5129, 0.3622, 0.6667], ["O", 0.6414, 0.4302, 0.4037], ["O", 0.6156, 0.3077, 0.6175], ["Ga", 0.7375, 0.7137, 0.6411], ["Ga", 0.4761, 0.1151, 0.609], ["Ga", 0.6339, 0.2476, 0.7729], ["O", 0.4367, 0.0857, 0.5403], ["Ga", 0.1994, 0.9278, 0.265], ["Ga", 0.7433, 0.9458, 0.5559], ["O", 0.4484, 0.9381, 0.635], ["O", 0.1853, 0.056, 0.5558], ["O", 0.8415, 0.6422, 0.6726], ["O", 0.5746, 0.5413, 0.6434], ["O", 0.8831, 0.2257, 0.3258], ["Ga", 0.8858, 0.841, 0.327], ["O", 0.0084, 0.3246, 0.6336], ["O", 0.0336, 0.8228, 0.3008], ["O", 0.8194, 0.0447, 0.4155], ["Ga", 0.6355, 0.6516, 0.4836], ["O", 0.3163, 0.3291, 0.4521], ["Ga", 0.9696, 0.3613, 0.703], ["O", 0.2806, 0.0276, 0.4443], ["O", 0.0887, 0.118, 0.3653], ["O", 0.0629, 0.3453, 0.4184], ["O", 0.155, 0.4593, 0.7281], ["Ga", 0.7853, 0.0684, 0.7608], ["Ga", 0.5928, 0.1234, 0.5008], ["Ga", 0.2872, 0.8047, 0.6005], ["O", 0.3969, 0.8151, 0.8964], ["O", 0.623, 0.9792, 0.7198], ["O", 0.1376, 0.5418, 0.3392], ["Ga", 0.973, 0.1866, 0.3774], ["O", 0.9135, 0.8325, 0.3988], ["O", 0.6959, 0.1243, 0.808], ["O", 0.7941, 0.6219, 0.4734], ["O", 0.4025, 0.4905, 0.3474], ["Ga", 0.9299, 0.128, 0.6409], ["O", 0.581, 0.8666, 0.3596], ["Ga", 0.9007, 0.709, 0.5298], ["O", 0.2605, 0.8084, 0.287], ["O", 0.384, 0.2358, 0.3741], ["O", 0.0633, 0.0896, 0.4663], ["O", 0.4232, 0.7217, 0.7059], ["O", 0.6857, 0.9265, 0.8875], ["O", 0.6292, 0.4083, 0.7296], ["O", 0.8725, 0.9654, 0.7884], ["O", 0.4377, 0.6937, 0.2926], ["Ga", 0.3154, 0.9122, 0.4025], ["Ga", 0.2787, 0.7448, 0.8406], ["O", 0.3759, 0.1611, 0.654], ["Ga", 0.3643, 0.0904, 0.8213], ["O", 0.6314, 0.3412, 0.302], ["Ga", 0.4817, 0.6784, 0.7671], ["Ga", 0.9538, 0.692, 0.4233], ["O", 0.21, 0.1089, 0.847], ["O", 0.3259, 0.4326, 0.6074], ["Ga", 0.0581, 0.9502, 0.6058], ["Ga", 0.0749, 0.672, 0.3172], ["Ga", 0.2187, 0.148, 0.4143], ["Ga", 0.2206, 0.6287, 0.6948], ["O", 0.13, 0.3376, 0.5311], ["O", 0.6465, 0.997, 0.5141], ["Ga", 0.1673, 0.4318, 0.5958], ["O", 0.1458, 0.7461, 0.3955], ["O", 0.137, 0.9071, 0.1999], ["Ga", 0.46, 0.4192, 0.402], ["O", 0.362, 0.3259, 0.7184], ["Ga", 0.7469, 0.3759, 0.4419], ["Ga", 0.9756, 0.6404, 0.6305], ["O", 0.6068, 0.5324, 0.5432], ["Ga", 0.3842, 0.7434, 0.4892], ["O", 0.8848, 0.5559, 0.5708], ["O", 0.6311, 0.6484, 0.7716], ["O", 0.238, 0.7986, 0.7229], ["Ga", 0.4351, 0.9097, 0.7364], ["O", 0.4566, 0.8228, 0.8005], ["O", 0.9443, 0.0595, 0.573], ["Ga", 0.69, 0.427, 0.5615], ["O", 0.3298, 0.1168, 0.2757], ["O", 0.877, 0.2106, 0.228], ["Ga", 0.1847, 0.4348, 0.7969], ["O", 0.1295, 0.8217, 0.6202], ["O", 0.9153, 0.1725, 0.7127], ["Ga", 0.7168, 0.5033, 0.3383], ["O", 0.4412, 0.0115, 0.3508], ["Ga", 0.807, 0.7928, 0.7523], ["O", 0.9773, 0.5192, 0.2618], ["Ga", 0.4779, 0.1895, 0.3274], ["O", 0.9268, 0.7164, 0.7657], ["Ga", 0.2059, 0.4045, 0.4661], ["O", 0.7762, 0.8426, 0.5017], ["Ga", 0.9941, 0.3588, 0.2755], ["Ga", 0.4887, 0.4209, 0.7734], ["Ga", 0.891, 0.9424, 0.4459], ["O", 0.6172, 0.7762, 0.604], ["Ga", 0.7749, 0.0638, 0.2795], ["O", 0.0732, 0.0745, 0.6571], ["Ga", 0.4587, 0.8728, 0.3026], ["O", 0.0559, 0.8102, 0.4917], ["O", 0.6498, 0.1708, 0.4318], ["O", 0.4753, 0.0685, 0.8733], ["O", 0.2167, 0.6198, 0.6219], ["O", 0.858, 0.9611, 0.2896], ["Ga", 0.4879, 0.5751, 0.5826], ["O", 0.6935, 0.3195, 0.5098], ["O", 0.2883, 0.8085, 0.5316], ["O", 0.8249, 0.362, 0.7477], ["O", 0.4461, 0.8904, 0.4432], ["O", 0.743, 0.0432, 0.6203], ["Ga", 0.2357, 0.1474, 0.6956], ["O", 0.7656, 0.8462, 0.6907], ["Ga", 0.5735, 0.9724, 0.8534], ["Ga", 0.6306, 0.9975, 0.4106], ["O", 0.7069, 0.6675, 0.3246], ["Ga", 0.5532, 0.6833, 0.3489], ["O", 0.2423, 0.5853, 0.4565], ["O", 0.159, 0.567, 0.8288], ["O", 0.5505, 0.6177, 0.4216], ["O", 0.8847, 0.7945, 0.5907], ["O", 0.9033, 0.5914, 0.3554], ["O", 0.2272, 0.8776, 0.8226], ["Ga", 0.2399, 0.9538, 0.5101], ["O", 0.5964, 0.0105, 0.2648], ["Ga", 0.836, 0.532, 0.7268], ["O", 0.0718, 0.2526, 0.8122], ["Ga", 0.2838, 0.5209, 0.3053], ["O", 0.3793, 0.5022, 0.7983], ["O", 0.1511, 0.0223, 0.7518], ["O", 0.5089, 0.2914, 0.815], ["Ga", 0.0975, 0.1542, 0.5308], ["Ga", 0.0683, 0.0934, 0.798], ["O", 0.9369, 0.5075, 0.4428], ["H", 0.9385, 0.1932, 0.2068], ["H", 0.8836, 0.4956, 0.2522], ["H", 0.038, 0.8687, 0.2023], ["H", 0.2861, 0.1742, 0.2763], ["H", 0.4189, 0.0156, 0.9024], ["H", 0.2372, 0.1908, 0.868], ["H", 0.7826, 0.9883, 0.878], ["H", 0.4164, 0.7502, 0.9145]]}, "structure_after_r2scan": {"lattice_angstrom": [[11.0, 0.0, 0.0], [-5.5, 9.526, 0.0], [0.0, 0.0, 26.169]], "sites_fractional": [["Mo", 0.1778, 0.7772, 0.0522], ["S", 0.844, 0.4425, 0.9922], ["S", 0.8441, 0.4436, 0.1117], ["Mo", 0.3444, 0.111, 0.0527], ["S", 0.0114, 0.7772, 0.9922], ["S", 0.0091, 0.7746, 0.1108], ["Mo", 0.178, 0.2774, 0.0519], ["S", 0.8447, 0.9435, 0.9929], ["S", 0.8457, 0.9445, 0.1123], ["Mo", 0.344, 0.61, 0.053], ["S", 0.0107, 0.277, 0.9924], ["S", 0.0117, 0.2775, 0.1115], ["Mo", 0.5113, 0.944, 0.0525], ["S", 0.1782, 0.6104, 0.9928], ["S", 0.1769, 0.6105, 0.1123], ["Mo", 0.511, 0.4439, 0.0524], ["S", 0.1785, 0.1109, 0.9923], ["S", 0.1777, 0.1116, 0.1118], ["Mo", 0.6788, 0.7769, 0.0528], ["S", 0.3448, 0.4447, 0.9926], ["S", 0.344, 0.4428, 0.1123], ["Mo", 0.8442, 0.1103, 0.0522], ["S", 0.5122, 0.7759, 0.9943], ["S", 0.5115, 0.7773, 0.1126], ["Mo", 0.6776, 0.2765, 0.0522], ["S", 0.3448, 0.9454, 0.9931], ["S", 0.3444, 0.9437, 0.1122], ["Mo", 0.8436, 0.6094, 0.0514], ["S", 0.5108, 0.2772, 0.9927], ["S", 0.5115, 0.2773, 0.1122], ["Mo", 0.0117, 0.9441, 0.0521], ["S", 0.6769, 0.6105, 0.9924], ["S", 0.6784, 0.6097, 0.1121], ["Mo", 0.0109, 0.4439, 0.0521], ["S", 0.6774, 0.1098, 0.9924], ["S", 0.6778, 0.1104, 0.1122], ["O", 0.0033, 0.5308, 0.6894], ["O", 0.4689, 0.6373, 0.5215], ["Ga", 0.1166, 0.8181, 0.7626], ["Ga", 0.623, 0.8661, 0.6633], ["O", 0.4497, 0.0616, 0.7589], ["Ga", 0.0966, 0.5214, 0.4103], ["O", 0.1635, 0.3688, 0.2648], ["Ga", 0.5092, 0.3445, 0.6691], ["O", 0.6423, 0.4139, 0.4066], ["O", 0.6159, 0.2911, 0.6211], ["Ga", 0.736, 0.6881, 0.6403], ["Ga", 0.4752, 0.0995, 0.6116], ["Ga", 0.6291, 0.23, 0.7746], ["O", 0.4335, 0.0727, 0.5429], ["Ga", 0.1978, 0.9153, 0.2647], ["Ga", 0.7393, 0.9278, 0.5587], ["O", 0.4417, 0.9252, 0.6421], ["O", 0.1801, 0.0389, 0.5571], ["O", 0.8376, 0.614, 0.6704], ["O", 0.567, 0.5226, 0.647], ["O", 0.8802, 0.2095, 0.3271], ["Ga", 0.8829, 0.8194, 0.3275], ["O", 0.0064, 0.3077, 0.6358], ["O", 0.0299, 0.8032, 0.2989], ["O", 0.8133, 0.0306, 0.4153], ["Ga", 0.6361, 0.6376, 0.4863], ["O", 0.3144, 0.3138, 0.4555], ["Ga", 0.9673, 0.3426, 0.7054], ["O", 0.2798, 0.0125, 0.4469], ["O", 0.0923, 0.1091, 0.3666], ["O", 0.0631, 0.3328, 0.42], ["O", 0.1527, 0.4397, 0.7304], ["Ga", 0.7842, 0.0537, 0.7643], ["Ga", 0.5895, 0.1048, 0.5029], ["Ga", 0.2883, 0.7926, 0.604], ["O", 0.3877, 0.8, 0.8964], ["O", 0.6232, 0.9527, 0.7241], ["O", 0.1395, 0.5305, 0.3413], ["Ga", 0.9725, 0.1733, 0.3789], ["O", 0.9125, 0.8184, 0.3999], ["O", 0.6907, 0.1087, 0.8098], ["O", 0.7944, 0.6095, 0.4755], ["O", 0.3992, 0.4725, 0.3505], ["Ga", 0.9295, 0.112, 0.6425], ["O", 0.5758, 0.8446, 0.3602], ["Ga", 0.9047, 0.688, 0.5315], ["O", 0.2621, 0.7985, 0.2883], ["O", 0.386, 0.2204, 0.3787], ["O", 0.0578, 0.0708, 0.4673], ["O", 0.4207, 0.7016, 0.7071], ["O", 0.6751, 0.9024, 0.8853], ["O", 0.6261, 0.3935, 0.7317], ["O", 0.8707, 0.9473, 0.7895], ["O", 0.4342, 0.6729, 0.2927], ["Ga", 0.3161, 0.898, 0.4052], ["Ga", 0.272, 0.7284, 0.8403], ["O", 0.3714, 0.1474, 0.6545], ["Ga", 0.3581, 0.0713, 0.8208], ["O", 0.6321, 0.3228, 0.3053], ["Ga", 0.4773, 0.6637, 0.77], ["Ga", 0.9539, 0.6789, 0.4248], ["O", 0.2049, 0.09, 0.8475], ["O", 0.3208, 0.4161, 0.6092], ["Ga", 0.0532, 0.9317, 0.6065], ["Ga", 0.0761, 0.6587, 0.3186], ["Ga", 0.2173, 0.1333, 0.417], ["Ga", 0.2188, 0.6085, 0.6966], ["O", 0.1257, 0.3221, 0.5324], ["O", 0.6237, 0.9714, 0.5256], ["Ga", 0.1626, 0.4151, 0.5965], ["O", 0.1463, 0.7341, 0.3966], ["O", 0.156, 0.9298, 0.1992], ["Ga", 0.4603, 0.4041, 0.4054], ["O", 0.3578, 0.3077, 0.721], ["Ga", 0.7482, 0.361, 0.445], ["Ga", 0.9809, 0.619, 0.6317], ["O", 0.6105, 0.5181, 0.5473], ["Ga", 0.3883, 0.7322, 0.4924], ["O", 0.8875, 0.5357, 0.5723], ["O", 0.6262, 0.6323, 0.7745], ["O", 0.2336, 0.7777, 0.724], ["Ga", 0.4328, 0.895, 0.7322], ["O", 0.4484, 0.8069, 0.8007], ["O", 0.9409, 0.0448, 0.5741], ["Ga", 0.6906, 0.4088, 0.5645], ["O", 0.3214, 0.0998, 0.2849], ["O", 0.877, 0.1911, 0.2288], ["Ga", 0.1805, 0.4163, 0.7993], ["O", 0.1263, 0.8052, 0.6223], ["O", 0.9124, 0.1545, 0.7151], ["Ga", 0.7172, 0.4853, 0.341], ["O", 0.4524, 0.9983, 0.3558], ["Ga", 0.8022, 0.7732, 0.7551], ["O", 0.9792, 0.5042, 0.2639], ["Ga", 0.4785, 0.1734, 0.3315], ["O", 0.9227, 0.6973, 0.765], ["Ga", 0.2062, 0.3927, 0.4678], ["O", 0.7687, 0.8312, 0.502], ["Ga", 0.9907, 0.341, 0.2763], ["Ga", 0.4851, 0.4053, 0.7754], ["Ga", 0.8836, 0.9272, 0.4459], ["O", 0.6162, 0.7558, 0.6059], ["Ga", 0.7748, 0.0468, 0.2808], ["O", 0.0684, 0.0549, 0.6589], ["Ga", 0.4563, 0.8519, 0.3027], ["O", 0.0588, 0.7926, 0.4939], ["O", 0.6522, 0.1567, 0.4349], ["O", 0.4693, 0.0531, 0.873], ["O", 0.2096, 0.6036, 0.6237], ["O", 0.8551, 0.9427, 0.2924], ["Ga", 0.4845, 0.556, 0.5846], ["O", 0.6928, 0.302, 0.5127], ["O", 0.2901, 0.7942, 0.5351], ["O", 0.8192, 0.3422, 0.7488], ["O", 0.4482, 0.8781, 0.4459], ["O", 0.7417, 0.0209, 0.6253], ["Ga", 0.232, 0.1311, 0.6968], ["O", 0.7647, 0.8196, 0.6915], ["Ga", 0.564, 0.9542, 0.8537], ["Ga", 0.6233, 0.9868, 0.4061], ["O", 0.7038, 0.6474, 0.3263], ["Ga", 0.5505, 0.6638, 0.3502], ["O", 0.2446, 0.5746, 0.4588], ["O", 0.1542, 0.5493, 0.8298], ["O", 0.5516, 0.6016, 0.4241], ["O", 0.8811, 0.7768, 0.5902], ["O", 0.9042, 0.5796, 0.3574], ["O", 0.2208, 0.8608, 0.8223], ["Ga", 0.2403, 0.9392, 0.5125], ["O", 0.5958, 0.9937, 0.2669], ["Ga", 0.8322, 0.5127, 0.7272], ["O", 0.0651, 0.2334, 0.8127], ["Ga", 0.2809, 0.5016, 0.3076], ["O", 0.375, 0.4856, 0.8002], ["O", 0.1493, 0.0053, 0.7531], ["O", 0.503, 0.2717, 0.8154], ["Ga", 0.0934, 0.138, 0.5313], ["Ga", 0.0645, 0.0754, 0.7994], ["O", 0.9377, 0.495, 0.4451], ["H", 0.9398, 0.1753, 0.2077], ["H", 0.8918, 0.4873, 0.2491], ["H", 0.0555, 0.8908, 0.1985], ["H", 0.2706, 0.1486, 0.293], ["H", 0.4171, 0.0084, 0.904], ["H", 0.2255, 0.1573, 0.8747], ["H", 0.7728, 0.9732, 0.8847], ["H", 0.409, 0.7371, 0.9152]]}, "definitions": "The barrier for holes is the channel's valence edge less the insulator's, and that for electrons is the insulator's conduction edge less the channel's. By our own rule, the glass's valence edge passes over one filled level for every 20 anions, which in oxides usually puts it 0.2 to 0.7 eV under the highest, and with nitrogen can put it further. Its conduction edge passes over up to as many empty levels that are spread over fewer than ten atoms.", "run_times": ["r²SCAN and HSE06 on the channel in our DFT code, 2 runs (3 to 12 atoms): 8 to 30 s each on 16 vCPUs (AMD EPYC, Intel Xeon).", "melt, quench and vibrations of the glass with PET-MAD, 6 runs (125 atoms): 2,142 to 2,286 s each on 4 vCPUs (AMD EPYC).", "r²SCAN relaxation of the glass in our DFT code, 6 runs (125 atoms): 135 to 645 s each on 16 vCPUs (AMD EPYC, Intel Xeon).", "levels of the glass in our DFT code, once with HSE06 and twice with dielectric-dependent PBE0, 6 runs (125 atoms): 434 to 827 s each on 16 vCPUs (AMD EPYC).", "melt and quench of the film with PET-MAD, 16 runs (147 atoms): 1,385 to 2,966 s each on 4 vCPUs (AMD EPYC, Intel Xeon).", "relaxation of the sheet on the film with PET-MAD and D3, 16 runs (183 atoms): 419 to 687 s each on 4 vCPUs (AMD EPYC).", "r²SCAN+rVV10 relaxation of the stack in our DFT code, 15 runs (183 atoms): 72 to 253 s each on 16 vCPUs (AMD EPYC, Intel Xeon).", "r²SCAN+rVV10 relaxation of the stack in our DFT code, with no result as it stopped with an error, 2 runs: 187 to 217 s each on 16 vCPUs (AMD EPYC)."]}